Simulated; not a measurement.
{"formula": "BaCuIn", "space_group": "Pnma", "property": "plasma frequency and Fermi velocity", "method": {"name": "r²SCAN", "program": "The DFT code and BoltzTraP2 26.3.1", "known_error": "In our tests on 28 metals, its plasma frequencies missed the measured ones by 13% in the median and were mostly too high, most of all in the magnets Fe and FeSn, at 1.7 and 2.6 times the measured."}, "notes": ["BoltzTraP2 interpolated the bands from 14416 irreducible k-points. The sums over the Fermi surface are at 300 K, without spin–orbit coupling. The plasma frequency is Drude's, unscreened. All electrons are taken to have one mean free path λ, which isn't calculated. Correlations that make electrons heavier are left out."], "values": {"plasma_frequency_eV": 1.88, "rms_fermi_velocity_1e5_m_per_s": 4.29, "resistivity_times_mean_free_path_1e-16_ohm_m2": 65.0, "lowest_plasma_frequency_eV": 1.84, "highest_plasma_frequency_eV": 1.91, "resistivity_times_mean_free_path_along_best_axis_1e-16_ohm_m2": 63.5, "resistivity_times_mean_free_path_along_worst_axis_1e-16_ohm_m2": 67.2}, "structure": {"cell": {"a": 7.82, "b": 4.923, "c": 8.376}, "sites": [["Ba", "4c", 0.0476, 0.25, 0.1629], ["Cu", "4c", 0.3003, 0.25, 0.8674], ["In", "4c", 0.1349, 0.25, 0.5638]], "relaxed_in": "r²SCAN", "starting_structure": "a calculated one from the Alexandria database"}, "ground_state": {"method": "r²SCAN", "program": "dft", "energy_above_hull_meV_per_atom": 110, "magnetic_order": "none"}, "notes_on_the_results": {"notes": ["The plasma frequency is 1.91 eV along b, 1.90 along c and 1.84 along a, with a root mean square of 1.88. On their own k-mesh, these sums have 0.20 states per eV and atom at the Fermi level.", "The resistivity times λ is 63.5 × 10⁻¹⁶ Ω m² along b, 64.3 along c and 67.2 along a, with a harmonic mean of 65.0."]}, "run_times": {"this_property": ["r²SCAN single point with band energies, 30 runs (12 atoms, 144 k-points): from 12 s (bands at 52 k-points) to 91 s (bands at 1,109 k-points) on 16 vCPUs (Intel Xeon), summing to 28 min.", "BoltzTraP2, band interpolation and Boltzmann transport, 5 runs (12 atoms): from 2 s (6 bands, 52 irreducible k-points) to 23 s (7 bands, 1,989 irreducible k-points) on 4 vCPUs (AMD EPYC), summing to 40 s.", "BoltzTraP2, band interpolation and Boltzmann transport, 2 runs (12 atoms, 7 bands): 1.7 min (5,368 irreducible k-points) and 13 min (14,416 irreducible k-points) on 32 vCPUs.", "Together these used 15 vCPU-hours."]}}